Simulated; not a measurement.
{"formula": "MnSnI4", "space_group": "C2/m", "property": "Bader charges", "method": {"name": "r²SCAN+U+rVV10 (U = 1.7 eV on Mn), with Bader's analysis of the density", "program": "our DFT code", "known_error": "In our tests on over 100 crystals, our DFT code's and VASP's mean charges of an element differed by 0.01 e in the median, and by about 0.3 e at most, in perchlorates, where our DFT code's match a calculation with all the electrons."}, "notes": ["Sites are numbered by element in the order of the structure's list, and are given only where an element's atoms differ by 0.05 e or more.", "A Bader charge is not an oxidation state: in a salt it's usually smaller, and in an alloy it also counts how the atoms share the space.", "Our own script averages the atoms' charges, and gives any maximum of the density on a bond between two like atoms of a non-metal or metalloid to those atoms.", "The values leave out spin–orbit coupling.", "The remaining notes are on the crystal's structure and ground state.", "In our tests on five chlorides and bromides, the gap in r²SCAN with a U was up to 1.5 eV too narrow.", "With spin–orbit coupling a gap in r²SCAN+U+rVV10 is usually too narrow, so it needn't be nearer the real one than the gap without.", "r²SCAN+U+rVV10 can choose the wrong magnetic order, or give one to a crystal that really has none."], "values": {"mean_charges_e": {"Mn": 1.22, "Sn": 0.96, "I": -0.55}, "charges_of_unlike_sites_e": {"I1": -0.52, "I2": -0.57}, "mean_basin_volumes_Å3": {"Mn": 14.1, "Sn": 24.7, "I": 46.4}}, "structure": {"cell": {"a": 15.634, "b": 4.283, "c": 7.627, "beta": 117.96}, "sites": [["Mn", "2a", 0, 0, 0], ["Sn", "2d", 0, 0.5, 0.5], ["I", "4i", 0.1283, 0, 0.8179], ["I", "4i", 0.3772, 0, 0.7316]], "relaxed_in": "r²SCAN+U+rVV10 (U = 1.7 eV on Mn)", "starting_structure": "a calculated one, made by putting other elements into a structure from the Materials Project or the Crystallography Open Database and relaxing it with the learned potential PET-OMat"}, "ground_state": {"method": "r²SCAN+U+rVV10", "program": "our DFT code", "energy_above_hull_meV_per_atom": 16, "magnetic_order": "antiferromagnetic"}, "run_times": {"this_property": ["Our DFT code, r²SCAN+U+rVV10 single point with Bader charges (12 atoms, 120 k-points, spin-polarised): 51 s on 16 vCPUs (Intel Xeon)."]}}